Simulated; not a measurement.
{"formula": "Pd8PtAu3", "space_group": "P-1", "property": "plasma frequency and Fermi velocity", "method": {"name": "r²SCAN", "program": "The DFT code and BoltzTraP2 26.3.1", "known_error": "In our tests on 28 metals, its plasma frequencies missed the measured ones by 13% in the median and were mostly too high, most of all in the magnets Fe and FeSn, at 1.7 and 2.6 times the measured."}, "notes": ["These are the figures of the magnetic order that is given, and can change much with that order."], "caution": "Some of these results are doubtful; see the notes after them.", "structure": {"cell": {"a": 4.855, "b": 4.852, "c": 8.413, "alpha": 89.97, "beta": 106.64, "gamma": 99.47}, "sites": [["Pd", "2i", -0.0011, 0.5038, 0.1629], ["Pd", "2i", 0.0008, 0.001, 0.6691], ["Pd", "2i", 0.4997, 0.2478, 0.5837], ["Pd", "2i", 0.5002, 0.2467, 0.9173], ["Pt", "1a", 0, 0, 0], ["Au", "1g", 0, 0.5, 0.5], ["Au", "2i", 0.4975, 0.2514, 0.2492]], "relaxed_in": "r²SCAN", "starting_structure": "a calculated one from the Alexandria database"}, "values": {"plasma_frequency_eV": null, "rms_fermi_velocity_1e5_m_per_s": null, "resistivity_times_mean_free_path_1e-16_ohm_m2": null, "spin_polarisation_of_current_percent": null}, "ground_state": {"method": "r²SCAN", "program": "dft", "energy_above_hull_meV_per_atom": 19, "magnetic_order": "ferromagnetic", "kind_of_order_is_decided_in_this_method": false}, "notes_on_the_results": {"notes": ["The sums over the Fermi surface are at 300 K, without spin–orbit coupling. The plasma frequency is Drude's, unscreened. All electrons are taken to have one mean free path λ, which isn't calculated. Correlations that make electrons heavier are left out. The figures below failed a check, so they are only a guide, and aren't given as values.", "The plasma frequency is 4.74 eV at 5° from the normal to the ab plane, 4.38 at 6° from [110] and 4.01 at 8° from [1−10], with a root mean square of 4.39. The root-mean-square velocity is 3.15 × 10⁵ m/s.", "The resistivity times λ is 9.41 × 10⁻¹⁶ Ω m² at 8° from the normal to the ab plane, 10.7 at 16° from [110] and 12.8 at 15° from [1−10], with a harmonic mean of 10.8.", "The mean plasma frequency is 3.53 eV for the majority spin and 2.60 eV for the minority spin, which add in squares. In these sums the two spins have 0.36 and 0.79 states per eV and atom, with root-mean-square velocities of 4.53 and 2.26 × 10⁵ m/s. With one relaxation time, the current's spin polarisation is 30%, in favour of the majority spin.", "These figures aren't quite converged: between the two densest k-meshes that were used, the lowest, the middle and the highest plasma frequency differ by 0.19, 0.23 and 0.21 eV, and their root mean square by 5%.", "These figures fail our check of the slopes at some points, where the interpolated ones are about 8% too shallow.", "The remaining notes are on the crystal's structure and ground state.", "The magnetic order is undecided, since the lowest states are too close to rank with confidence. DFT often gives a metal weak moments that the real one lacks, so this one's may not be real.", "The moments vanish in a run with spin–orbit coupling, so the magnetic order that is given may exist only without it."]}, "run_times": {"this_property": ["r²SCAN single point with band energies, 66 runs (12 atoms, 560 k-points, spin-polarised): from 45 s (bands at 343 k-points) to 3.4 min (bands at 309 k-points) on 16 vCPUs, summing to 1.7 h.", "BoltzTraP2, band interpolation and Boltzmann transport, 3 runs (12 atoms): from 20 s (26 bands, 212 irreducible k-points) to 36 s (27 bands, 1,684 irreducible k-points) on 4 vCPUs (Intel Xeon), summing to 80 s.", "BoltzTraP2, band interpolation and Boltzmann transport, 2 runs (12 atoms, 28 bands): 75 s (4,537 irreducible k-points) and 8.3 min (13,720 irreducible k-points) on 32 vCPUs (AMD EPYC).", "Together these used 32 vCPU-hours."]}}